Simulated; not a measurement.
{"formula": "Rb2NaBiF6", "space_group": "Fm-3m", "property": "elastic stiffness", "method": {"name": "r²SCAN, from the stresses under strains of about 1% with the atoms relaxed, at 0 K", "program": "dft", "known_error": "In our tests of r²SCAN on semiconductors and insulators without moments, the bulk modulus was typically 6% from the measured one (167 crystals), and the shear modulus 4%, mostly too high (57)."}, "notes": ["The constants are the independent ones, in Voigt's notation.", "The first three moduli are a polycrystal's, as Hill's means of Reuss's and Voigt's bounds, and they give the sound speeds and the Debye temperature. The hydrostatic bulk modulus is a single crystal's, in the limit of zero pressure. The minimum conductivity is Cahill's estimate of what vibrations alone would carry in the same solid fully disordered, at high temperature, and isn't the crystal's.", "An elastically stable crystal can still have unstable vibrations.", "The values leave out spin–orbit coupling.", "The remaining notes are on the crystal's structure and ground state.", "Without spin–orbit coupling, the gap in r²SCAN of a compound of Pb, Bi or Po can be far wider than the real one, as it is in PbTe and Bi₂Te₃.", "With spin–orbit coupling a gap in r²SCAN is usually too narrow, so it needn't be nearer the real one than the gap without."], "values": {"bulk_modulus_GPa": 39.1, "shear_modulus_GPa": 19.3, "young_modulus_GPa": 49.8, "poisson_ratio": 0.29, "elastically_stable": true, "elastic_constants_GPa": {"C11": 79.4, "C12": 18.9, "C44": 14.2}, "density_g_per_cm3": 4.74, "hydrostatic_bulk_modulus_GPa": 39.1, "bulk_modulus_bounds_GPa": [39.1, 39.1], "shear_modulus_bounds_GPa": [18.0, 20.6], "universal_anisotropy_index": 0.72, "bulk_over_shear_modulus": 2.02, "young_moduli_along_x_y_z_GPa": [72.1, 72.1, 72.1], "linear_compressibilities_along_x_y_z_per_TPa": [8.53, 8.53, 8.53], "longitudinal_sound_speed_km_per_s": 3.7, "transverse_sound_speed_km_per_s": 2.02, "mean_sound_speed_km_per_s": 2.25, "debye_temperature_K": 255, "minimum_lattice_thermal_conductivity_W_per_m_K": 0.62}, "structure": {"cell": {"a": 8.983}, "sites": [["Rb", "8c", 0.25, 0.25, 0.25], ["Na", "4a", 0, 0, 0], ["Bi", "4b", 0.5, 0.5, 0.5], ["F", "24e", 0.2496, 0, 0]], "relaxed_in": "r²SCAN", "starting_structure": "a measured one from the Crystallography Open Database"}, "ground_state": {"method": "r²SCAN", "program": "dft", "energy_above_hull_meV_per_atom": 16, "magnetic_order": "none"}, "run_times": {"this_property": ["r²SCAN relaxation in a fixed cell for the elastic constants, 3 runs (10 atoms, 5×5×5 k-mesh): from 11 s (3 steps) to 22 s (4 steps) on 4 vCPUs (AMD EPYC), summing to 54 s."]}}